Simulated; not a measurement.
{"formula": "Rb2NaRhCl6", "space_group": "P-3m1", "property": "spin–orbit splittings at the band edges", "method": {"name": "r²SCAN with spin–orbit coupling", "program": "dft", "known_error": "In our tests on 11 semiconductors with no atom heavier than tellurium, r²SCAN's split-off energies were typically 5% under the measured ones (in Carrier and Wei, arXiv:cond-mat/0403409), while its gaps are usually too narrow, and its spin splittings have had only one test against measurement (Sakano et al., arXiv:1205.3005)."}, "notes": ["The bands, and so the gap, were made self-consistent with spin–orbit coupling, with no atom moved.", "The crystal has an inversion, which with time reversal keeps every level twofold, so no band's spins are split.", "The remaining notes are on the crystal's structure and ground state.", "In our tests on compounds of Rh, Ir, Pd, Pt or Au with oxygen or a halogen, the gap in r²SCAN+rVV10 was typically 30 to 50% narrower than HSE06's, which may itself be too wide."], "values": {"r²SCAN_gap_without_the_coupling_eV": 2.05, "r²SCAN_gap_with_the_coupling_eV": 2.02, "valence_top_at": "M", "conduction_bottom_at": "L", "valence_spin_splitting_meV": 0, "valence_spin_splitting_coefficient_α_eV_Å": 0, "conduction_spin_splitting_meV": 0, "conduction_spin_splitting_coefficient_α_eV_Å": 0}, "structure": {"cell": {"a": 6.935, "c": 6.428}, "sites": [["Rb", "2d", "1/3", "2/3", 0.2949], ["Na", "1a", 0, 0, 0], ["Rh", "1b", 0, 0, 0.5], ["Cl", "6i", 0.1612, 0.8388, 0.7109]], "relaxed_in": "r²SCAN+rVV10", "starting_structure": "a calculated one, made by putting other elements into a structure from the Materials Project or the Crystallography Open Database and relaxing it with the learned potential PET-OMat"}, "ground_state": {"method": "r²SCAN+rVV10", "program": "dft", "energy_above_hull_meV_per_atom": 5, "magnetic_order": "none"}, "notes_on_the_results": {"notes": ["Without the coupling, neither edge is a threefold level that lies clear of the other bands, so no split-off energy is given."]}, "run_times": {"this_property": ["r²SCAN single point, 2 runs (10 atoms): 6 s (48 k-points) and 14 s (162 k-points) on 4 vCPUs (AMD EPYC).", "r²SCAN single point with band energies, 2 runs (10 atoms, 48 k-points): 7 s (bands at 21 k-points) and 8 s (bands at 41 k-points) on 4 vCPUs (AMD EPYC).", "r²SCAN+SOC single point with band energies (10 atoms, 48 k-points, with a search for the band edges over many further k-points): 11 s on 16 vCPUs (AMD EPYC).", "Together these used 5.3 vCPU-minutes."]}}